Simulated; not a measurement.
{"material": "amorphous SiO₂/largely crystalline HfO₂ with an oxide layer of 75% W and 25% Ce", "family": "dipole layers between amorphous silica and largely crystalline hafnia", "design": {"dopant": "W", "codopant": "Ce", "share": 25}, "added_cations_1e14_per_cm2": {"Ce": 1.81, "W": 5.44}, "method": "Learned potentials made this structure. NEP89 quenched the two films, and PET-MAD relaxed them, and then, with every mass set to 25 u, melted the middle of the stack at 5000 K, held it at 3200 K for 4.5 ps, cooled it to 1400 K in 9 ps and then to 100 K, and relaxed it. r²SCAN at 500 eV (PAW, Γ point, dipole correction) then relaxed it for up to 12 steps, towards 0.12 eV/Å. Atoms tagged 0 stayed where the potentials put them, and those tagged 2 moved as one body. The undoped stacks' and crystalline oxides' values were calculated beforehand in the DFT code, with the same PAW files. A threshold shift is the vacuum step of a blank, which is the same stack with a layer of HfO₂, less this stack's.", "check_against_measurements": "This method missed its check: for six elements, differences between mean shifts were 0.32 V off, where 0.25 was allowed and predicting no change gives 0.44. That supports a large change's direction, and not its size. The other quantities are unchecked. No measured shift was compared for Ce. No measured shift was compared for W.", "limits": "There is no silicon channel, gate metal or fixed charge, and the layer was put at the interface by hand. The potentials have no explicit long-range electrostatics. PET-MAD's energies favour large dipoles more than r²SCAN's do, so it probably exaggerates differences between layers. The slab's free faces can set its gap. The melt's height is fixed by an assumed volume for each oxide, which the added thickness mostly repeats.", "note": "This is one small glass. Its step scatters from glass to glass by 0.6 to 1.2 V, depending on the layer, so only the mean of many is a prediction. A state's shares are as the DFT code divides it among the atoms, and another division would give other shares.", "zero_of_the_shifts": "The blank only adds HfO₂ to HfO₂, which should shift nothing, yet its vacuum step lies 0.26 ± 0.05 V from that of the stack with no layer, for an unknown cause. So the zero of these shifts is unsure by about that much, and those from the blank were mostly more negative than the measured ones.", "threshold_shift_of_all_cells_V": {"mean": -0.38, "standard_error": 0.066, "cells": 123, "mean_from_the_stack_with_no_layer": -0.108}, "r2SCAN": {"vacuum_step_hafnia_less_silica_eV": -2.376, "slab_gap_eV": 2.0, "highest_filled_state_shares": {"O": 0.94, "Si": 0.03, "Hf": 0.0, "W": 0.0, "Ce": 0.03}, "lowest_empty_state_shares": {"O": 0.03, "Si": 0.0, "Hf": 0.0, "W": 0.0, "Ce": 0.96}, "threshold_shift_V": 1.408, "largest_force_left_eV_per_angstrom": 0.073, "dopants": {"Ce": {"effective_coordination_number": 4.02, "oxygen_bond_angstrom": 2.158, "share_of_its_oxygens_on_Si": 0.5, "share_of_its_oxygens_on_Hf": 0.0}, "W": {"effective_coordination_number": 4.19, "oxygen_bond_angstrom": 1.802, "share_of_its_oxygens_on_Si": 0.09, "share_of_its_oxygens_on_Hf": 0.43}}, "Si_O_Si_bridges": 45, "oxygens_on_one_Si": 6, "O_O_bonds": 0}, "structure_from_the_learned_potentials": {"cell_angstrom": [10.5, 10.5, 31.0], "elements": "O O O Si O O Si O O Si Si Si O O Si Si O Si O Si O Si Si Si O O Si O Si O O O Si Si O O Si O O Si O O Si O O O O O O O O O O Si O Si Si O O Si O O O O O O O O Si O O O O Hf Hf O O O O O O O O Hf Hf O O Hf O O O Hf O O O O Hf Hf O O O O Hf O Hf O O O Hf O Hf Hf O O O O O Hf Hf Hf O O O Hf Hf O O Hf O Hf O O O Hf O Hf O O O O Hf O Hf O O O O O O O O O W O W O O O O O W O O O W O O W Ce O W Ce O O", "tags": "011011110011110001000010000011011101011110111101000011001110011110001010212112212221211212111111112222111222212212111221122122111222221121122211111111111111111111111111111111", "positions_angstrom": [[9.99, 1.163, 5.612], [6.803, 0.723, 11.338], [0.432, 3.146, 18.171], [6.334, 0.602, 7.402], [10.073, 8.009, 9.563], [6.339, 3.202, 13.232], [6.007, 4.265, 12.028], [0.773, 9.169, 11.681], [8.33, 4.993, 8.105], [7.31, 4.896, 9.369], [10.399, 1.623, 9.434], [4.222, 8.552, 10.059], [8.842, 9.895, 10.969], [0.628, 2.557, 10.532], [10.016, 8.405, 7.993], [2.273, 7.023, 7.222], [2.165, 5.665, 6.324], [9.634, 6.608, 10.335], [5.89, 4.426, 8.689], [10.462, 2.546, 6.402], [2.137, 4.033, 8.394], [7.879, 7.685, 6.179], [2.986, 4.201, 12.151], [8.198, 4.75, 6.488], [9.816, 9.944, 7.492], [5.176, 10.099, 6.85], [4.969, 8.501, 7.072], [7.59, 0.715, 6.384], [5.787, 1.921, 14.079], [8.045, 6.218, 10.086], [8.616, 7.689, 7.617], [4.484, 3.848, 11.631], [1.259, 1.805, 11.838], [9.932, 9.957, 12.203], [2.608, 6.528, 8.748], [7.052, 4.053, 10.789], [9.007, 10.452, 6.167], [2.083, 2.922, 12.634], [2.319, 4.98, 10.918], [7.841, 0.402, 10.152], [6.668, 5.914, 18.06], [3.49, 7.952, 6.628], [5.291, 7.3, 12.521], [9.39, 9.215, 13.515], [8.802, 1.622, 9.733], [6.212, 8.691, 12.516], [8.546, 9.016, 5.416], [10.486, 1.0, 12.518], [6.987, 0.029, 8.767], [0.841, 7.789, 7.272], [8.214, 6.169, 5.645], [1.482, 3.083, 6.041], [4.744, 9.897, 10.801], [5.748, 10.199, 12.032], [6.249, 7.796, 6.334], [5.566, 3.624, 7.29], [1.785, 5.256, 9.443], [4.46, 7.332, 11.097], [0.661, 0.182, 9.51], [2.477, 4.132, 6.809], [10.492, 2.224, 7.984], [0.07, 7.193, 20.432], [4.326, 7.447, 13.803], [2.665, 8.961, 9.787], [3.046, 5.09, 13.48], [5.664, 2.043, 7.602], [4.088, 3.887, 6.662], [4.992, 8.235, 8.661], [1.661, 9.938, 10.565], [6.736, 4.058, 6.241], [0.19, 5.551, 9.611], [9.41, 3.754, 6.058], [3.587, 0.469, 23.571], [8.735, 0.48, 21.418], [2.175, 5.725, 24.056], [9.6, 8.095, 16.686], [5.303, 4.151, 19.896], [8.796, 2.227, 25.535], [8.798, 9.223, 25.536], [2.531, 5.739, 21.878], [1.06, 0.476, 23.77], [6.311, 3.977, 23.771], [0.738, 9.226, 25.582], [6.514, 5.773, 20.168], [10.091, 0.475, 25.163], [10.115, 9.435, 21.585], [2.392, 9.132, 21.936], [2.176, 9.225, 24.056], [7.766, 3.951, 19.901], [8.796, 5.727, 25.538], [7.2, 0.522, 20.041], [8.986, 3.779, 21.445], [7.694, 2.224, 21.975], [7.888, 6.518, 15.24], [7.996, 5.714, 21.824], [1.93, 0.483, 20.253], [3.915, 7.483, 21.463], [6.404, 2.437, 19.599], [8.839, 7.47, 23.578], [3.546, 9.223, 25.529], [8.839, 0.471, 23.579], [0.737, 2.226, 25.583], [1.136, 9.074, 20.211], [4.888, 9.398, 21.426], [1.49, 5.773, 20.047], [6.312, 0.478, 23.77], [3.586, 3.973, 23.572], [1.058, 3.975, 23.768], [4.839, 7.475, 25.157], [0.224, 4.355, 20.727], [7.427, 9.227, 24.063], [2.174, 2.227, 24.055], [7.569, 9.207, 21.894], [5.985, 2.226, 25.584], [9.808, 9.764, 19.074], [2.648, 4.042, 19.868], [10.015, 1.924, 20.819], [4.839, 0.475, 25.156], [10.091, 3.975, 25.162], [1.325, 2.458, 19.857], [9.061, 0.34, 16.384], [1.061, 7.475, 23.769], [6.312, 7.477, 23.772], [3.938, 3.973, 21.416], [4.839, 3.975, 25.156], [5.986, 5.725, 25.584], [5.1, 5.743, 21.77], [6.333, 9.103, 19.956], [4.874, 1.95, 20.972], [7.426, 2.227, 24.062], [3.544, 2.224, 25.526], [3.546, 5.727, 25.527], [0.739, 5.724, 25.582], [10.091, 7.475, 25.162], [9.732, 2.932, 15.862], [8.966, 7.66, 21.508], [3.588, 7.471, 23.571], [2.471, 2.342, 21.905], [9.029, 5.142, 17.283], [8.836, 3.974, 23.579], [7.426, 5.726, 24.064], [5.986, 9.228, 25.584], [3.554, 0.49, 21.487], [2.564, 7.549, 19.94], [9.835, 6.668, 11.952], [7.208, 9.181, 17.925], [3.784, 8.058, 16.733], [2.658, 1.825, 18.219], [1.134, 5.768, 18.034], [7.738, 7.562, 19.971], [7.2, 3.705, 16.017], [1.753, 9.353, 18.153], [3.405, 9.56, 17.528], [1.364, 7.578, 14.539], [8.232, 2.112, 16.244], [4.661, 2.344, 15.161], [4.612, 9.908, 18.821], [5.235, 7.377, 19.887], [0.658, 5.157, 15.402], [5.269, 2.45, 17.873], [8.926, 9.438, 17.534], [6.062, 5.841, 12.519], [5.288, 5.634, 15.733], [3.499, 0.391, 16.307], [3.772, 2.36, 16.886], [7.855, 2.074, 17.971], [7.124, 1.397, 14.925], [0.159, 4.6, 17.034], [3.059, 6.351, 15.088], [5.23, 0.631, 13.259], [6.926, 5.499, 16.335], [9.947, 7.212, 14.049], [3.027, 3.916, 16.589], [2.347, 0.683, 11.367]]}, "structure_after_r2SCAN": {"cell_angstrom": [10.5, 10.5, 31.0], "elements": "O O O Si O O Si O O Si Si Si O O Si Si O Si O Si O Si Si Si O O Si O Si O O O Si Si O O Si O O Si O O Si O O O O O O O O O O Si O Si Si O O Si O O O O O O O O Si O O O O Hf Hf O O O O O O O O Hf Hf O O Hf O O O Hf O O O O Hf Hf O O O O Hf O Hf O O O Hf O Hf Hf O O O O O Hf Hf Hf O O O Hf Hf O O Hf O Hf O O O Hf O Hf O O O O Hf O Hf O O O O O O O O O W O W O O O O O W O O O W O O W Ce O W Ce O O", "tags": "011011110011110001000010000011011101011110111101000011001110011110001010212112212221211212111111112222111222212212111221122122111222221121122211111111111111111111111111111111", "positions_angstrom": [[9.99, 1.163, 5.612], [6.807, 0.75, 11.301], [0.61, 3.312, 17.954], [6.334, 0.602, 7.402], [10.072, 8.022, 9.564], [6.486, 3.18, 13.112], [6.052, 4.256, 11.969], [0.775, 9.203, 11.694], [8.33, 4.993, 8.105], [7.31, 4.896, 9.369], [10.408, 1.647, 9.438], [4.224, 8.554, 10.052], [8.857, 9.932, 10.957], [0.647, 2.59, 10.525], [10.016, 8.405, 7.993], [2.273, 7.023, 7.222], [2.165, 5.665, 6.324], [9.637, 6.61, 10.298], [5.89, 4.426, 8.689], [10.462, 2.546, 6.402], [2.137, 4.033, 8.394], [7.879, 7.685, 6.179], [3.033, 4.225, 12.131], [8.198, 4.75, 6.488], [9.816, 9.944, 7.492], [5.176, 10.099, 6.85], [4.969, 8.501, 7.072], [7.59, 0.715, 6.384], [5.92, 1.934, 13.972], [8.045, 6.224, 10.083], [8.616, 7.689, 7.617], [4.523, 3.824, 11.619], [1.287, 1.847, 11.83], [9.939, 10.02, 12.187], [2.608, 6.528, 8.748], [7.101, 4.024, 10.75], [9.007, 10.452, 6.167], [2.118, 2.958, 12.632], [2.342, 4.985, 10.903], [7.854, 0.424, 10.126], [6.872, 6.118, 17.854], [3.49, 7.952, 6.628], [5.384, 7.303, 12.437], [9.403, 9.283, 13.505], [8.81, 1.652, 9.729], [6.324, 8.68, 12.403], [8.546, 9.016, 5.416], [10.506, 1.052, 12.508], [6.987, 0.029, 8.767], [0.841, 7.789, 7.272], [8.214, 6.169, 5.645], [1.482, 3.083, 6.041], [4.737, 9.893, 10.816], [5.796, 10.188, 11.994], [6.249, 7.796, 6.334], [5.566, 3.624, 7.29], [1.788, 5.256, 9.432], [4.499, 7.314, 11.055], [0.666, 0.203, 9.524], [2.477, 4.132, 6.809], [10.492, 2.224, 7.984], [0.292, 7.438, 20.21], [4.45, 7.523, 13.726], [2.664, 8.962, 9.808], [3.144, 5.16, 13.421], [5.664, 2.043, 7.602], [4.088, 3.887, 6.662], [4.992, 8.235, 8.661], [1.673, 9.962, 10.573], [6.736, 4.058, 6.241], [0.192, 5.546, 9.594], [9.41, 3.754, 6.058], [3.835, 0.743, 23.322], [8.941, 0.739, 21.162], [2.423, 5.999, 23.807], [9.805, 8.263, 16.529], [5.53, 4.413, 19.687], [9.043, 2.501, 25.286], [9.045, 9.497, 25.288], [2.748, 6.002, 21.625], [1.308, 0.75, 23.521], [6.559, 4.251, 23.522], [0.986, 9.5, 25.333], [6.73, 6.037, 19.946], [10.339, 0.749, 24.914], [10.325, 9.693, 21.362], [2.622, 9.377, 21.698], [2.424, 9.499, 23.807], [7.992, 4.209, 19.654], [9.044, 6.001, 25.289], [7.389, 0.782, 19.81], [9.207, 4.036, 21.187], [7.911, 2.489, 21.731], [7.947, 6.744, 15.058], [8.221, 5.982, 21.586], [2.103, 0.732, 20.082], [4.132, 7.75, 21.205], [6.612, 2.702, 19.358], [9.087, 7.744, 23.329], [3.794, 9.497, 25.28], [9.087, 0.745, 23.33], [0.985, 2.5, 25.334], [1.337, 9.324, 19.99], [5.098, 9.668, 21.158], [1.703, 6.026, 19.781], [6.56, 0.752, 23.521], [3.834, 4.247, 23.324], [1.306, 4.249, 23.519], [5.087, 7.749, 24.908], [0.453, 4.608, 20.491], [7.675, 9.5, 23.814], [2.422, 2.5, 23.806], [7.786, 9.472, 21.651], [6.233, 2.5, 25.335], [9.982, 9.996, 18.871], [2.868, 4.302, 19.609], [10.216, 2.187, 20.581], [5.086, 0.748, 24.907], [10.339, 4.249, 24.913], [1.538, 2.703, 19.636], [9.344, 0.553, 16.171], [1.308, 7.749, 23.52], [6.56, 7.751, 23.523], [4.145, 4.241, 21.165], [5.087, 4.249, 24.908], [6.234, 5.999, 25.336], [5.317, 6.019, 21.537], [6.541, 9.367, 19.679], [5.073, 2.21, 20.722], [7.674, 2.501, 23.813], [3.792, 2.498, 25.277], [3.794, 6.001, 25.278], [0.987, 5.998, 25.333], [10.339, 7.749, 24.913], [9.922, 3.114, 15.629], [9.178, 7.926, 21.254], [3.836, 7.745, 23.322], [2.696, 2.62, 21.668], [9.211, 5.323, 17.035], [9.084, 4.248, 23.33], [7.674, 6.0, 23.815], [6.233, 9.502, 25.335], [3.773, 0.75, 21.237], [2.78, 7.797, 19.683], [9.872, 6.68, 11.907], [7.408, 9.446, 17.674], [3.94, 8.305, 16.533], [2.87, 1.984, 18.056], [1.319, 5.949, 17.773], [7.955, 7.828, 19.719], [7.402, 3.882, 15.769], [1.915, 9.615, 17.958], [3.563, 9.811, 17.309], [1.523, 7.753, 14.438], [8.418, 2.289, 16.033], [4.815, 2.521, 14.998], [4.805, 10.167, 18.57], [5.455, 7.637, 19.643], [0.79, 5.328, 15.164], [5.434, 2.742, 17.663], [9.142, 9.652, 17.31], [6.118, 5.829, 12.461], [5.393, 5.742, 15.612], [3.614, 0.624, 16.067], [3.926, 2.564, 16.692], [8.044, 2.278, 17.754], [7.25, 1.453, 14.843], [0.329, 4.752, 16.798], [3.15, 6.483, 15.006], [5.323, 0.602, 13.264], [7.053, 5.664, 16.134], [10.096, 7.307, 13.946], [3.087, 4.066, 16.384], [2.362, 0.712, 11.363]]}, "run_times": ["melt and quench of 2 cells with the learned potential PET-MAD, 64 runs (174 atoms): 2,205 to 5,605 s each on 4 vCPUs (AMD EPYC, Intel Xeon).", "r²SCAN relaxation, 128 runs (174 atoms): 479 to 16,549 s each on 16 vCPUs (AMD EPYC, Intel Xeon).", "HSE06 single point, 4 runs (174 atoms): 662 to 1,140 s each on 16 vCPUs (AMD EPYC, Intel Xeon)."]}